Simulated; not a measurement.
{"material": "amorphous Si₀.₆Ti₀.₄O₁.₇₁N₀.₁₉ on 4H-SiC", "family": "amorphous insulators on GaN and silicon carbide", "design": {"channel": "4H-SiC", "host": "Si", "guest": "Ti", "share": 0.4, "nitrogen": 0.1}, "what": "one cell of amorphous Si₀.₆Ti₀.₄O₁.₇₁N₀.₁₉", "formula": "Ti16N8O68Si24", "method": "Quenched from the melt with the learned potential PET-MAD, which also gave the vibrations, and relaxed with its cell in r²SCAN (our DFT code). The gap with vibrations is from one snapshot, so its difference from the gap at rest is noisy. A gap is at Γ. It passes over one filled level for every 20 anions, and up to as many empty ones that are spread over fewer than ten atoms. The optical permittivity is from r²SCAN in VASP.", "check_against_measurements": {"summary": "Barriers for holes were compared with 18 photoemission values from three groups, mostly of simple oxides on GaN. A change of insulator within one group's values was 0.63 eV off, against 1.03 eV for predicting no change, but among the metal oxides alone it was hardly better than predicting no change. Barriers for electrons failed the same check (1.6 eV off, no better than no change), and oxynitrides, the interface's own dipole and the other properties are unchecked.", "properties": {"barrier for holes": {"bar": "missed, with an error in a change of 0.63 eV, where 0.5 was allowed and predicting no change gives 1.03", "least_change_taken_as_resolved": "0.65 eV"}}, "failed": {"barrier for electrons": "an error in a change of 1.63 eV, against a bar of 0.50 and 1.60 for predicting no change"}}, "known_limit": "Against 12 measured cases on GaN and SiC, ten of this method's conduction edges were within about 0.8 eV, as often high as low. MgO's was about 3 eV too low, and that of an oxide of Al and Ti 1.5 eV too high. So a change in the barrier for electrons between insulators was no better than predicting none.", "caveats": ["By our own rule, a cell is partly crystallised if its cations' strongest Bragg peak is over half a perfect crystal's. Glassy ones have 0.15 to 0.4 of it, and some lie between.", "The hybrid's gaps of these glasses can miss those of real films by about 2 eV either way. Silica's is 9.9 eV against a measured 8.9 (Afanas'ev and Stesmans, 2000), and MgO's barriers on GaN are 2.3 eV for holes and 0.1 for electrons, against a measured 1.2 and 2.8 (Supardan and colleagues, 2019)."], "quench_ps": 13.8, "partly_crystallised": false, "density_g_cm3": 2.534, "optical_permittivity_zz": 2.965, "gap_ev": {"r2scan": 3.227, "hse06": 4.357, "dielectric_dependent_pbe0": 5.952, "dielectric_dependent_pbe0_with_vibrations": 6.085}, "cations": {"Si": {"anions_around": 4.0, "median_bond_angstrom": 1.628}, "Ti": {"anions_around": 4.688, "median_bond_angstrom": 1.857}}, "largest_force_left_ev_angstrom": 0.076, "structure_from_learned_potential": {"lattice_angstrom": [[12.027, 0.0, 0.0], [0.0, 12.027, 0.0], [0.0, 0.0, 12.027]], "sites_fractional": [["O", 0.8177, 0.8095, 0.1896], ["Si", 0.0114, 0.019, 0.2851], ["N", 0.1573, 0.9237, 0.9852], ["O", 0.0248, 0.9176, 0.7824], ["Si", 0.7207, 0.2868, 0.694], ["O", 0.96, 0.283, 0.9148], ["Ti", 0.5814, 0.9604, 0.2175], ["O", 0.2989, 0.853, 0.5089], ["Ti", 0.9712, 0.289, 0.5718], ["O", 0.3095, 0.5292, 0.9407], ["O", 0.8829, 0.0064, 0.2509], ["Si", 0.2807, 0.8785, 0.9865], ["O", 0.3991, 0.0571, 0.5334], ["Ti", 0.5782, 0.1405, 0.8194], ["O", 0.6642, 0.8825, 0.319], ["O", 0.5843, 0.9826, 0.7938], ["Si", 0.3886, 0.7999, 0.4192], ["Ti", 0.5172, 0.4031, 0.6794], ["N", 0.574, 0.2697, 0.7144], ["Ti", 0.0949, 0.2559, 0.9695], ["O", 0.0292, 0.9627, 0.4035], ["O", 0.4249, 0.1426, 0.8313], ["O", 0.8294, 0.7765, 0.4182], ["O", 0.0091, 0.6163, 0.6319], ["O", 0.4743, 0.7795, 0.7098], ["Ti", 0.8952, 0.6926, 0.5297], ["O", 0.557, 0.5885, 0.6298], ["O", 0.2856, 0.2924, 0.7408], ["Ti", 0.2559, 0.575, 0.3227], ["O", 0.7388, 0.4264, 0.2205], ["O", 0.1216, 0.972, 0.5998], ["Ti", 0.6676, 0.5202, 0.3126], ["O", 0.3356, 0.633, 0.6215], ["O", 0.4799, 0.7316, 0.4916], ["O", 0.265, 0.9408, 0.7307], ["O", 0.472, 0.4534, 0.8208], ["O", 0.1516, 0.5926, 0.4701], ["Si", 0.9119, 0.8437, 0.7459], ["Ti", 0.2806, 0.977, 0.5846], ["N", 0.0867, 0.3134, 0.119], ["O", 0.5003, 0.6447, 0.1295], ["Si", 0.6803, 0.5445, 0.5856], ["Si", 0.9956, 0.209, 0.1586], ["O", 0.3344, 0.7752, 0.0532], ["Si", 0.4109, 0.4383, 0.9399], ["Si", 0.4412, 0.4094, 0.3962], ["Ti", 0.9702, 0.9955, 0.5356], ["O", 0.9116, 0.4808, 0.8316], ["O", 0.5193, 0.8564, 0.1359], ["O", 0.9398, 0.8343, 0.6067], ["O", 0.1909, 0.4826, 0.6814], ["Si", 0.5093, 0.0065, 0.4683], ["O", 0.6933, 0.6638, 0.2867], ["O", 0.7173, 0.1387, 0.7098], ["Ti", 0.4955, 0.8647, 0.8315], ["Si", 0.0492, 0.5138, 0.4131], ["O", 0.8001, 0.9189, 0.7473], ["O", 0.1233, 0.5221, 0.0596], ["O", 0.6242, 0.231, 0.1842], ["O", 0.8229, 0.2936, 0.6018], ["Si", 0.7537, 0.7824, 0.3073], ["Si", 0.8601, 0.3745, 0.8909], ["O", 0.4785, 0.4496, 0.0568], ["Si", 0.0571, 0.9755, 0.0618], ["Si", 0.4715, 0.7554, 0.0632], ["N", 0.5158, 0.4818, 0.2918], ["N", 0.8993, 0.7278, 0.8161], ["O", 0.4204, 0.2871, 0.3408], ["O", 0.9257, 0.9386, 0.047], ["O", 0.0223, 0.3941, 0.4722], ["O", 0.9359, 0.4638, 0.1623], ["O", 0.0639, 0.3048, 0.6928], ["O", 0.9395, 0.591, 0.4232], ["Si", 0.4546, 0.5237, 0.1683], ["Si", 0.8317, 0.9364, 0.1464], ["N", 0.8583, 0.2414, 0.1404], ["O", 0.2055, 0.173, 0.9009], ["O", 0.0881, 0.9574, 0.1937], ["O", 0.5688, 0.0953, 0.3854], ["O", 0.3213, 0.7213, 0.3363], ["Si", 0.8314, 0.3839, 0.134], ["O", 0.6871, 0.501, 0.4597], ["Si", 0.137, 0.8904, 0.7139], ["Si", 0.4589, 0.6835, 0.6157], ["O", 0.456, 0.9126, 0.3789], ["Si", 0.1714, 0.3669, 0.7413], ["N", 0.1127, 0.5029, 0.286], ["Si", 0.0699, 0.4514, 0.1614], ["O", 0.8206, 0.0132, 0.5428], ["O", 0.0332, 0.153, 0.2763], ["O", 0.4845, 0.3964, 0.524], ["O", 0.1575, 0.7619, 0.6866], ["Ti", 0.715, 0.1614, 0.0892], ["O", 0.6796, 0.4338, 0.665], ["O", 0.3613, 0.3132, 0.948], ["Ti", 0.9785, 0.6111, 0.7866], ["O", 0.1183, 0.6143, 0.8615], ["O", 0.4671, 0.0705, 0.1959], ["O", 0.775, 0.6362, 0.6035], ["O", 0.1491, 0.395, 0.8787], ["Ti", 0.1803, 0.6221, 0.622], ["O", 0.5289, 0.7638, 0.9406], ["O", 0.3786, 0.924, 0.9092], ["Si", 0.1757, 0.523, 0.9372], ["O", 0.3225, 0.535, 0.1926], ["O", 0.3256, 0.4775, 0.4089], ["Si", 0.3221, 0.2236, 0.8553], ["O", 0.5945, 0.9624, 0.5604], ["O", 0.0408, 0.1182, 0.0569], ["O", 0.996, 0.1465, 0.5369], ["Ti", 0.5119, 0.186, 0.2744], ["O", 0.6438, 0.1684, 0.9512], ["O", 0.7951, 0.4052, 0.0056], ["Ti", 0.7172, 0.9992, 0.6499], ["O", 0.7725, 0.3113, 0.8151], ["N", 0.7091, 0.0081, 0.1246]]}, "structure_after_r2scan": {"lattice_angstrom": [[12.058, 0.005, 0.068], [0.005, 12.078, -0.123], [0.068, -0.123, 11.882]], "sites_fractional": [["O", 0.8214, 0.8101, 0.1884], ["Si", 0.0107, 0.0187, 0.2822], ["N", 0.1567, 0.9222, 0.9759], ["O", 0.0199, 0.9296, 0.7804], ["Si", 0.7232, 0.2849, 0.6928], ["O", 0.9589, 0.2852, 0.9134], ["Ti", 0.5838, 0.9607, 0.2197], ["O", 0.3025, 0.8523, 0.5151], ["Ti", 0.9736, 0.2859, 0.5694], ["O", 0.3084, 0.529, 0.9415], ["O", 0.8827, 0.0086, 0.2475], ["Si", 0.2807, 0.8789, 0.9828], ["O", 0.3989, 0.0588, 0.5305], ["Ti", 0.5788, 0.1423, 0.8197], ["O", 0.6672, 0.8838, 0.3207], ["O", 0.5871, 0.9858, 0.7967], ["Si", 0.389, 0.7966, 0.4211], ["Ti", 0.5204, 0.4017, 0.6763], ["N", 0.5783, 0.2689, 0.7098], ["Ti", 0.0929, 0.2539, 0.9661], ["O", 0.0272, 0.9585, 0.3987], ["O", 0.4249, 0.1438, 0.8275], ["O", 0.8283, 0.7723, 0.4184], ["O", 0.0091, 0.6189, 0.6378], ["O", 0.4763, 0.783, 0.7085], ["Ti", 0.8945, 0.6929, 0.5324], ["O", 0.5564, 0.5892, 0.6339], ["O", 0.2847, 0.2905, 0.7351], ["Ti", 0.2566, 0.5735, 0.3241], ["O", 0.7383, 0.4234, 0.2272], ["O", 0.1205, 0.9675, 0.5948], ["Ti", 0.665, 0.5243, 0.3123], ["O", 0.3346, 0.6341, 0.6283], ["O", 0.4787, 0.7252, 0.4906], ["O", 0.2595, 0.9548, 0.7317], ["O", 0.4701, 0.4513, 0.8171], ["O", 0.1514, 0.593, 0.4754], ["Si", 0.9113, 0.848, 0.7483], ["Ti", 0.2799, 0.9817, 0.5835], ["N", 0.087, 0.3109, 0.1191], ["O", 0.4933, 0.645, 0.1294], ["Si", 0.681, 0.5479, 0.59], ["Si", 0.9959, 0.208, 0.1593], ["O", 0.3341, 0.7801, 0.0536], ["Si", 0.4088, 0.4378, 0.9377], ["Si", 0.4399, 0.4096, 0.3939], ["Ti", 0.9717, 0.9946, 0.5343], ["O", 0.9105, 0.485, 0.8393], ["O", 0.5201, 0.8547, 0.1404], ["O", 0.9394, 0.8335, 0.6076], ["O", 0.1897, 0.4804, 0.6781], ["Si", 0.5093, 0.0037, 0.4678], ["O", 0.6915, 0.6658, 0.2802], ["O", 0.7203, 0.1384, 0.7126], ["Ti", 0.502, 0.8657, 0.833], ["Si", 0.051, 0.513, 0.4177], ["O", 0.7958, 0.9169, 0.7484], ["O", 0.1198, 0.5208, 0.0599], ["O", 0.6271, 0.23, 0.1892], ["O", 0.825, 0.29, 0.5986], ["Si", 0.7546, 0.7821, 0.3059], ["Si", 0.8594, 0.3767, 0.8933], ["O", 0.4798, 0.4493, 0.0527], ["Si", 0.0563, 0.9751, 0.0551], ["Si", 0.47, 0.7563, 0.0644], ["N", 0.5138, 0.483, 0.2904], ["N", 0.9048, 0.736, 0.824], ["O", 0.418, 0.2866, 0.3381], ["O", 0.9256, 0.9376, 0.0412], ["O", 0.0253, 0.3932, 0.4747], ["O", 0.936, 0.4601, 0.1688], ["O", 0.064, 0.3012, 0.692], ["O", 0.9398, 0.5876, 0.428], ["Si", 0.4526, 0.523, 0.1666], ["Si", 0.8322, 0.9355, 0.1432], ["N", 0.8587, 0.2398, 0.1421], ["O", 0.2045, 0.1727, 0.8952], ["O", 0.0876, 0.9579, 0.1876], ["O", 0.5697, 0.0884, 0.3808], ["O", 0.32, 0.7198, 0.3365], ["Si", 0.8317, 0.3814, 0.1389], ["O", 0.6873, 0.51, 0.46], ["Si", 0.135, 0.8966, 0.7156], ["Si", 0.4578, 0.6823, 0.6177], ["O", 0.4576, 0.9071, 0.3795], ["Si", 0.1715, 0.366, 0.7378], ["N", 0.1136, 0.502, 0.2883], ["Si", 0.0698, 0.449, 0.1628], ["O", 0.8219, 0.0111, 0.543], ["O", 0.0332, 0.152, 0.2768], ["O", 0.4878, 0.3968, 0.5204], ["O", 0.1578, 0.7676, 0.6945], ["Ti", 0.7168, 0.16, 0.0907], ["O", 0.6812, 0.4349, 0.6638], ["O", 0.3571, 0.3145, 0.9452], ["Ti", 0.9776, 0.6147, 0.7932], ["O", 0.1212, 0.6131, 0.8599], ["O", 0.4677, 0.0687, 0.1929], ["O", 0.7757, 0.6386, 0.6123], ["O", 0.1489, 0.394, 0.8774], ["Ti", 0.1785, 0.6239, 0.6297], ["O", 0.5301, 0.7647, 0.9415], ["O", 0.3791, 0.9227, 0.9044], ["Si", 0.1749, 0.5216, 0.9369], ["O", 0.3203, 0.5287, 0.1917], ["O", 0.3245, 0.477, 0.4115], ["Si", 0.3209, 0.2237, 0.8501], ["O", 0.5934, 0.9632, 0.5614], ["O", 0.0398, 0.1175, 0.0528], ["O", 0.0004, 0.1438, 0.531], ["Ti", 0.5111, 0.1834, 0.2744], ["O", 0.6443, 0.1706, 0.9532], ["O", 0.7936, 0.4037, 0.0108], ["Ti", 0.7171, 0.9988, 0.6505], ["O", 0.7725, 0.3161, 0.8143], ["N", 0.7091, 0.0063, 0.1226]]}, "run_times": ["r²SCAN and HSE06 on the channel's crystal in our DFT code (8 atoms): 8 s on 16 vCPUs (Intel Xeon).", "melt, quench and vibrations of the glass with PET-MAD, 6 runs (116 atoms): 1,697 to 2,317 s each on 4 vCPUs (AMD EPYC, Intel Xeon).", "r²SCAN relaxation of the glass in our DFT code, 6 runs (116 atoms): 208 to 825 s each on 16 vCPUs (AMD EPYC, Intel Xeon).", "levels of the glass in our DFT code, once with HSE06 and twice with dielectric-dependent PBE0, 6 runs (116 atoms): 332 to 835 s each on 16 vCPUs (AMD EPYC, Intel Xeon).", "melt and quench of the insulator on the channel with PET-MAD, 10 runs (281 atoms): 696 to 1,962 s each on 16 vCPUs (AMD EPYC, Intel Xeon).", "r²SCAN relaxation of the stack in our DFT code, 10 runs (377 atoms): 299 to 570 s each on 16 vCPUs (Intel Xeon)."]}